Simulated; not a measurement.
{"formula": "Tl2Ti(BO3)2", "space_group": "R-3m", "property": "refractive index and optical absorption", "method": {"name": "r²SCAN+rVV10 by independent particles, moved to HSE06's gap, without excitons, local fields, phonons or spin–orbit coupling", "program": "dft", "known_error": "In our tests on 54 crystals with direct gaps over 1.2 eV, it missed the refractive index measured below the gap by 3% on average, while Abbe numbers were about a quarter too high, and absorption near the edge was often only half the measured."}, "notes": ["If p, d or f levels of Tl form a band edge, spin–orbit coupling mixes them, which can brighten a weak or forbidden transition, though not one that parity forbids.", "The onsets share the error of HSE06's gap. In our tests on 25 oxides of early transition metals to which it gave 2 to 4 eV, HSE06 missed the measured gap, mostly an edge of absorption, by 0.4 eV on average, and was usually too wide.", "The remaining notes are on the crystal's structure and ground state.", "The gap in r²SCAN+rVV10 is typically 20 to 30% too narrow, by our tests."], "caution": "The crystal's structure or ground state is in some doubt; see the notes after the results.", "structure": {"cell": {"a": 5.122, "c": 19.094}, "sites": [["Tl", "6c", 0, 0, 0.2126], ["Ti", "3a", 0, 0, 0], ["B", "6c", 0, 0, 0.3911], ["O", "18h", 0.1547, 0.8453, 0.6069]], "relaxed_in": "r²SCAN+rVV10", "starting_structure": "a calculated one, made by putting other elements into a structure from the Materials Project or the Crystallography Open Database and relaxing it with the learned potential PET-OMat"}, "values": {"refractive_index_at_long_wavelengths": 2.15, "electronic_permittivity": 4.64, "refractive_index_at_589_nm": 2.23, "refractive_index_at_589_nm_by_polarisation": {"across c": 2.27, "along c": 2.14}, "birefringence_at_long_wavelengths": 0.121, "birefringence_at_589_nm": 0.131, "abbe_number": 20, "onset_of_direct_absorption_at_1_per_μm_eV": 4.37, "onset_above_band_gap_eV": 0.61, "onset_of_direct_absorption_at_10_per_μm_eV": 4.46, "direct_absorption_at_589_nm_per_μm": 0, "efficiency_of_an_ideal_solar_cell_0.5_μm_thick_by_direct_absorption_percent": 0.0}, "ground_state": {"method": "r²SCAN+rVV10", "program": "dft", "energy_above_hull_meV_per_atom": 13, "magnetic_order": "none"}, "notes_on_the_results": {"notes": ["Every transition is moved up by 1.28 eV, which makes the least direct gap 3.88 eV, as in HSE06. The band gap in HSE06 is 3.77 eV, and without phonons nothing is absorbed between the two.", "The transition across r²SCAN+rVV10's least direct gap, at Γ, is forbidden or nearly so: its Kane energy 2|p|²/m is under 0.01 eV. The first transition at that point whose mean Kane energy is 1 eV or more lies 0.81 eV higher.", "Direct absorption that is under 1 per μm, but can still matter in a thick piece, begins at the least direct gap of 3.88 eV.", "Up to 11 eV, the mean ε₂, smoothed by 0.1 eV, has peaks of 7.5 at 5.0 eV, 6.4 at 6.3 eV, 6.5 at 6.9 eV and 4.5 at 8.5 eV.", "The remaining notes are on the crystal's structure and ground state.", "The crystal's strongest bonds, judged by their lengths, formed layers before its relaxation, and now form a three-dimensional network."]}, "run_times": {"this_property": ["HSE06 single point with band energies, 2 runs (11 atoms, 108 k-points): 11 s (bands at 1 k-point) and 28 s (bands at 4 k-points) on 16 vCPUs.", "r²SCAN+rVV10 single point with independent-particle optics (11 atoms, 196 k-points, 78 bands, k·p interpolation between the k-points): 25 s on 4 vCPUs (Intel Xeon).", "r²SCAN+rVV10 single point with independent-particle optics (11 atoms, 196 k-points, 1 k-point for the optics, 23 empty bands): 15 s on 4 vCPUs (Intel Xeon).", "Together these used 13 vCPU-minutes."]}}